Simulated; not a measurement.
{"subject": "A step of wet etching: the Si–H bond of Si(SiH₃)(NH₂)(OH)–H, attacked in water by HO₂⁻, as an oxidant, with 3 further water molecules", "context": "The cluster is a free molecule that stands for one site of silicon with nitrogen, with no lattice to hold it. The etchant is met in the SC-1 clean. Clusters and etchants are crossed systematically, so this needn't be a workable etch, and one step's rate isn't a film's etch rate.", "cluster_smiles": "N[Si:1](O)([SiH3])[H:2]", "etchant_smiles": "[O-:3][OH:4]", "numbered_atoms": "1 is the centre, 2 leaves it, and 3 or an atom like it attacks, and parts from 4. Protons on N, O, S and halogens are free to move, so the names are of the starting forms.", "total_charge": -1, "method": {"search": "A learned potential (OrbMol-v2), with a correction for the solvent that we fitted to DFT, searched at random for the complexes, intermediates and saddles, with protons passing directly or by way of the other molecules. It kept only paths on which the named etchant breaks the named bond, though a water may bind the centre too, and which leave the cluster's other bonds whole. So an attack by another of the molecules, on another bond or on a capping group may be faster. Most of that search ran on a quicker network that we taught to copy the potential, which then refined the lowest. All structures are closed shells, so no path by way of radicals, or of the solid's own electrons and holes, was searched.", "structures_and_vibrations": "B3LYP-D4 in PySCF, in a C-PCM continuum of water with SMD's radii (but at least 2 Å for metals), then converged the lowest candidates, followed each saddle downhill to both its ends by relaxations in short steps, and gave the vibrations, by differences of its forces. Its basis is def2-SVP on H to F, and def2-TZVP on heavier atoms without the main groups' f functions, with diffuse functions on N, chalcogens and halogens. Every structure, vibration and energy here is from DFT or beyond. ", "energies": "Final energies are single points by PySCF, in the def2-TZVPD basis with density fitting, in SMD's continuum of water at 25 °C, with SMD18's radii for Br and I and at least 2 Å for each metal. Elements past Kr have def2's scalar-relativistic core potentials, and there is no other relativity, no spin–orbit coupling and no counterpoise correction. The second continuum is C-PCM, with 1.2 times the van der Waals radii (1.32 Å for H, and at least 2.4 Å for metals) and no surface tensions. The values in a vacuum are on the same structures. There most ions with two or more negative charges don't bind their last electrons, which only the basis holds in. CCSD(T) is a composite estimate of its basis limit in a vacuum, with ωB97M-V's solvation energy added: Hartree–Fock in quadruple zeta, MP2's correlation extrapolated from triple and quadruple zeta (both by PySCF), and Psi4's DLPNO-CCSD(T) less its local MP2 in triple zeta, with its normal cut-offs, but for a tight one on pairs and looser ones on triples. The bases are jun-cc-pV(n+d)Z for H, B to F and Al to Cl, cc-pwCVnZ for the d block, and aug-cc-pwCVnZ less its highest diffuse shell for the heavier p block, with core potentials from Cu on. The d block's outer cores and the heavier p block's d shells are correlated, and other cores are frozen. On 14 small reactions of ours, the local approximation was 0.014 eV (0.6% of their mean size) from canonical CCSD(T) on average, and at most 0.04 eV (3%), and bound every complex a little too weakly.", "charges_and_bond_orders": "Charges, Wiberg's bond orders (both in intrinsic atomic orbitals) and frontier levels are ωB97M-V's in SMD. Atoms are numbered by their lines in that point's own structure, and angles are in degrees.", "free_energies": "A free energy adds to each method's energy the zero-point and thermal terms of a rigid rotor and harmonic oscillator, with Grimme's free-rotor entropy for soft modes, at 1 mol/L. Each state is the lowest arrangement that was found for it, with no symmetry number or entropy of conformers, so values are for one bond. Changes of conformer and of hydrogen bonds, the moves of protons away from an intermediate's centre or within the reactants' and products' complexes, and a metal's uptake of water are all taken to be fast.", "barriers_and_rates": "The barrier is the largest rise in free energy along the path, from the separate reactants, their complex, or any intermediate that is reached before that rise's top. B3LYP-D4, with estimated thermal terms, judges which minima off the path are so reached. But where such a minimum seemed deep enough to raise the barrier, and its way in lay within about 30 kJ/mol of that top, ωB97M-V at 25 °C settles it for all methods. Every method's barrier is along the path that is lowest by ωB97M-V, which needn't be its own lowest. Rates are Eyring's, with no tunnelling or recrossing. The continuum is that of pure water at 25 °C at every temperature, which is a rough stand-in for a hot or concentrated bath, and its own entropy is counted in the energy. Bringing molecules together costs a gas's entropy here, so a barrier from the separate reactants probably grows too fast with temperature, by roughly 15 kJ/mol in 100 K, and these rates give no reliable activation energy."}, "known_errors": "These calculations missed their check against measurements, in every method. On 31 measured rates of molecules in water, ωB97M-V's barriers are 13 kJ/mol (17%) off on average, which is over a hundredfold in rate. It orders 49 of 53 clearly different pairs of molecules' rates rightly, but its differences are about as far off as the measured ones are large. Against 19 etch rates of Si, Ge and their compounds, each taken as one site's barrier, it's 27 kJ/mol (30%) off, and orders only 16 of 21 clear pairs rightly, so it doesn't predict selectivities. Its 22 activation energies are 30 kJ/mol (51%) too low on average. No molecule tested an oxidation, fluoride's attack on Si, or any bond of Si or Ge but Si–O, and nothing tested HfO₂, ZrO₂, a low-k film or any III–V compound but AlN. For Si–Si and Si–H bonds, ωB97M-V's barriers are 4 kJ/mol (5%) off on average against five etch rates of silicon, in baths with no oxidant. In our oxidations by peroxides, ωB97M-V is on average 14 kJ/mol (about 12% of the barrier) above CCSD(T) at 100 highest saddles whose O–O is over 1.7 Å, by up to 49, but on average level with it at 292 shorter ones. So a barrier with a long O–O is probably too high, and its choice between two mechanisms with unlike O–O lengths is unreliable. The products' complex is the lowest oxidised form that was found, which may lie further steps beyond the last saddle. In our own tests, three new searches in place of the one, with an earlier and less thorough way of following them up, moved 102 barriers by 4 kJ/mol (6%) on average, 13 of them by over 10, and by at most 26. Converging and vibrating the structures again in a triple-zeta basis on every atom moved 21 smaller cases' barriers by 1.2 kJ/mol (1.4%) on average, and by at most 4. The forces leave out the grid's response. Adding it, on a finer grid, moved 34 structures' free energies by 0.3 kJ/mol on average (0.4% of a typical barrier), and by at most 3.", "separate_reactants": {"about": "The zero of every level is the cluster alone at 1 mol/L, and the etchant together with its waters at 1 mol/L, each in the continuum. The etchant's waters are arranged as in a further search, for forms with fewer hydrogen bonds, whose softer vibrations lower the free energy. ", "cluster": {"centre": "Si2", "centre's_charge": 1.16, "centre's_neighbours": [{"atoms": "Si2–H7", "group": "H, which leaves", "length_ang": 1.481, "bond_order": 0.9, "charge": -0.18}, {"atoms": "Si2–N1", "group": "NH₂", "length_ang": 1.712, "bond_order": 0.89, "charge": -1.04, "hydrogen_bonds_accepted": 0, "angle_from_the_leaving_atom": 108}, {"atoms": "Si2–O3", "group": "OH", "length_ang": 1.674, "bond_order": 0.71, "charge": -0.92, "hydrogen_bonds_accepted": 0, "angle_from_the_leaving_atom": 102}, {"atoms": "Si2–Si4", "group": "SiH₃", "length_ang": 2.35, "bond_order": 0.94, "charge": 0.32, "angle_from_the_leaving_atom": 114}], "highest_filled_eV": -9.771, "lowest_empty_eV": 0.969}, "etchant_with_its_waters": {"molecules": "HO₂⁻ + 3 H₂O", "highest_filled_eV": -8.871, "imaginary_modes_counted_as_real_per_cm": ["54i"]}}, "mechanism": "oxidation in several steps", "lowest_path_found": [{"point": "the reactants' complex", "molecules": "Si₂H₆NO⁻ + H₂O₂ + 3 H₂O", "free_energy_at_25_C_kJ_per_mol": {"ωB97M-V": 12.5, "PBE0-D3(BJ)": 5.3, "r²SCAN-D4": 2.0, "LC-ωPBE-D3(BJ)": 15.1, "CCSD(T)": 10.2, "ωB97M-V in C-PCM": 8.0}, "energy_without_thermal_terms_by_ωB97M-V_kJ_per_mol": -60.5, "centre": "Si2", "centre's_charge": 1.18, "centre's_neighbours": [{"atoms": "Si2–H5", "group": "H, which leaves", "length_ang": 1.497, "bond_order": 0.85, "charge": -0.22}, {"atoms": "Si2–N1", "group": "NH₂", "length_ang": 1.763, "bond_order": 0.74, "charge": -1.01, "hydrogen_bonds_accepted": 1, "angle_from_the_leaving_atom": 103}, {"atoms": "Si2–O3", "group": "O", "length_ang": 1.608, "bond_order": 0.92, "charge": -1.03, "hydrogen_bonds_accepted": 3, "angle_from_the_leaving_atom": 113}, {"atoms": "Si2–Si4", "group": "SiH₃", "length_ang": 2.364, "bond_order": 0.9, "charge": 0.27, "angle_from_the_leaving_atom": 108}]}, {"point": "saddle 1", "what": "Between the two ends of its descents, Si2–O6 forms.", "unstable_mode_per_cm": "76i", "that_mode_mostly_changes": ["Si2–O6"], "free_energy_at_25_C_kJ_per_mol": {"ωB97M-V": 32.0, "PBE0-D3(BJ)": 37.4, "r²SCAN-D4": 29.3, "LC-ωPBE-D3(BJ)": 40.4, "CCSD(T)": 36.3, "ωB97M-V in C-PCM": 27.1}, "energy_without_thermal_terms_by_ωB97M-V_kJ_per_mol": -44.0, "centre": "Si2", "centre's_charge": 1.15, "centre's_neighbours": [{"atoms": "Si2–H5", "group": "H, which leaves", "length_ang": 1.508, "bond_order": 0.83, "charge": -0.24}, {"atoms": "Si2–N1", "group": "NH₂", "length_ang": 1.718, "bond_order": 0.84, "charge": -1.03, "hydrogen_bonds_accepted": 0, "angle_from_the_leaving_atom": 98}, {"atoms": "Si2–O3", "group": "OH", "length_ang": 1.687, "bond_order": 0.7, "charge": -0.9, "hydrogen_bonds_accepted": 1, "angle_from_the_leaving_atom": 98}, {"atoms": "Si2–Si4", "group": "SiH₃", "length_ang": 2.346, "bond_order": 0.91, "charge": 0.3, "angle_from_the_leaving_atom": 105}, {"atoms": "Si2–O6", "group": "O(O)", "length_ang": 2.336, "bond_order": 0.17, "charge": -0.53, "hydrogen_bonds_accepted": 2, "angle_from_the_leaving_atom": 177}]}, {"point": "intermediate 1", "what": "an adduct", "molecules": "Si₂H₈NO₃⁻ + 3 H₂O", "free_energy_at_25_C_kJ_per_mol": {"ωB97M-V": 15.4, "PBE0-D3(BJ)": 17.6, "r²SCAN-D4": 11.1, "LC-ωPBE-D3(BJ)": 23.6, "CCSD(T)": 17.0, "ωB97M-V in C-PCM": 10.9}, "energy_without_thermal_terms_by_ωB97M-V_kJ_per_mol": -67.3, "centre": "Si2", "centre's_charge": 1.17, "centre's_neighbours": [{"atoms": "Si2–H5", "group": "H, which leaves", "length_ang": 1.495, "bond_order": 0.83, "charge": -0.22}, {"atoms": "Si2–N1", "group": "NH₂", "length_ang": 1.769, "bond_order": 0.73, "charge": -0.99, "hydrogen_bonds_accepted": 1, "angle_from_the_leaving_atom": 121}, {"atoms": "Si2–O3", "group": "OH", "length_ang": 1.791, "bond_order": 0.54, "charge": -0.92, "hydrogen_bonds_accepted": 1, "angle_from_the_leaving_atom": 88}, {"atoms": "Si2–Si4", "group": "SiH₃", "length_ang": 2.364, "bond_order": 0.89, "charge": 0.27, "angle_from_the_leaving_atom": 120}, {"atoms": "Si2–O6", "group": "O(O)", "length_ang": 1.877, "bond_order": 0.46, "charge": -0.55, "hydrogen_bonds_accepted": 1, "angle_from_the_leaving_atom": 80}]}, {"point": "saddle 2", "what": "Between the two ends of its descents, H5–O6 forms, Si2–H5 breaks, O6–O7 breaks and H13 moves from O3 to O7.", "unstable_mode_per_cm": "632i", "that_mode_mostly_changes": ["H5–O6", "O6–O7"], "free_energy_at_25_C_kJ_per_mol": {"ωB97M-V": 64.4, "PBE0-D3(BJ)": 47.7, "r²SCAN-D4": 12.7, "LC-ωPBE-D3(BJ)": 89.5, "CCSD(T)": 51.1, "ωB97M-V in C-PCM": 56.2}, "energy_without_thermal_terms_by_ωB97M-V_kJ_per_mol": -10.9, "centre": "Si2", "centre's_charge": 1.29, "centre's_neighbours": [{"atoms": "Si2–H5", "group": "H, which leaves", "length_ang": 1.622, "bond_order": 0.52, "charge": -0.2}, {"atoms": "Si2–N1", "group": "NH₂", "length_ang": 1.756, "bond_order": 0.73, "charge": -1.0, "hydrogen_bonds_accepted": 1, "angle_from_the_leaving_atom": 93}, {"atoms": "Si2–O3", "group": "OH", "length_ang": 1.723, "bond_order": 0.59, "charge": -0.92, "hydrogen_bonds_accepted": 1, "angle_from_the_leaving_atom": 161}, {"atoms": "Si2–Si4", "group": "SiH₃", "length_ang": 2.361, "bond_order": 0.86, "charge": 0.26, "angle_from_the_leaving_atom": 91}, {"atoms": "Si2–O6", "group": "O(O)", "length_ang": 1.709, "bond_order": 0.65, "charge": -0.58, "hydrogen_bonds_accepted": 0, "angle_from_the_leaving_atom": 63}], "other_changing_bonds": [{"atoms": "H5–O6", "length_ang": 1.741, "bond_order": 0.2}, {"atoms": "O6–O7", "length_ang": 1.701, "bond_order": 0.72}]}, {"point": "the products' complex", "molecules": "Si₂H₆NO₂⁻ + 4 H₂O", "free_energy_at_25_C_kJ_per_mol": {"ωB97M-V": -432.0, "PBE0-D3(BJ)": -432.5, "r²SCAN-D4": -437.5, "LC-ωPBE-D3(BJ)": -429.2, "CCSD(T)": -442.9, "ωB97M-V in C-PCM": -434.9}, "energy_without_thermal_terms_by_ωB97M-V_kJ_per_mol": -512.2, "centre": "Si2", "centre's_charge": 1.47, "centre's_neighbours": [{"atoms": "Si2–H5", "group": "H(O), which leaves", "length_ang": 2.297, "bond_order": 0, "charge": 0.38}, {"atoms": "Si2–N1", "group": "NH₂", "length_ang": 1.757, "bond_order": 0.7, "charge": -1.03, "hydrogen_bonds_accepted": 1}, {"atoms": "Si2–O3", "group": "O", "length_ang": 1.596, "bond_order": 0.96, "charge": -1.07, "hydrogen_bonds_accepted": 2}, {"atoms": "Si2–Si4", "group": "SiH₃", "length_ang": 2.359, "bond_order": 0.87, "charge": 0.25}, {"atoms": "Si2–O6", "group": "OH", "length_ang": 1.665, "bond_order": 0.73, "charge": -0.95, "hydrogen_bonds_accepted": 0}]}], "another_path": {"mechanism": "oxidation in several steps", "points": ["the reactants' complex", {"point": "held point 1", "what": "No lower saddle was found for this part, in which Si2–O6 forms. In its place this is the structure relaxed with Si2–O6 held apart, from which DFT falls to the bonded side when it's let go.", "force_left_on_that_bond_eV_per_ang": 0.06, "free_energy_at_25_C_kJ_per_mol": {"ωB97M-V": 66.6, "PBE0-D3(BJ)": 63.1, "r²SCAN-D4": 54.0, "LC-ωPBE-D3(BJ)": 68.6, "CCSD(T)": 67.1, "ωB97M-V in C-PCM": 77.8}, "energy_without_thermal_terms_by_ωB97M-V_kJ_per_mol": -9.2, "centre": "Si2", "centre's_charge": 1.14, "centre's_neighbours": [{"atoms": "Si2–H5", "group": "H, which leaves", "length_ang": 1.489, "bond_order": 0.85, "charge": -0.2}, {"atoms": "Si2–N1", "group": "NH₃", "length_ang": 1.898, "bond_order": 0.53, "charge": -0.77, "hydrogen_bonds_accepted": 0, "angle_from_the_leaving_atom": 98}, {"atoms": "Si2–O3", "group": "O", "length_ang": 1.582, "bond_order": 1.04, "charge": -1.08, "hydrogen_bonds_accepted": 2, "angle_from_the_leaving_atom": 116}, {"atoms": "Si2–Si4", "group": "SiH₃", "length_ang": 2.358, "bond_order": 0.93, "charge": 0.32, "angle_from_the_leaving_atom": 112}, {"atoms": "Si2–O6", "group": "O(O)", "length_ang": 3.368, "bond_order": 0.03, "charge": -0.6, "hydrogen_bonds_accepted": 2, "angle_from_the_leaving_atom": 89}]}, {"point": "intermediate 2", "what": "an adduct", "molecules": "Si₂H₈NO₃⁻ + 3 H₂O", "free_energy_at_25_C_kJ_per_mol": {"ωB97M-V": 5.8, "PBE0-D3(BJ)": 7.0, "r²SCAN-D4": -4.0, "LC-ωPBE-D3(BJ)": 12.3, "CCSD(T)": 9.5, "ωB97M-V in C-PCM": 5.8}, "energy_without_thermal_terms_by_ωB97M-V_kJ_per_mol": -72.6, "centre": "Si2", "centre's_charge": 1.17, "centre's_neighbours": [{"atoms": "Si2–H5", "group": "H, which leaves", "length_ang": 1.495, "bond_order": 0.82, "charge": -0.23}, {"atoms": "Si2–N1", "group": "NH₃", "length_ang": 2.217, "bond_order": 0.29, "charge": -0.78, "hydrogen_bonds_accepted": 0, "angle_from_the_leaving_atom": 82}, {"atoms": "Si2–O3", "group": "O", "length_ang": 1.614, "bond_order": 0.91, "charge": -1.08, "hydrogen_bonds_accepted": 2, "angle_from_the_leaving_atom": 122}, {"atoms": "Si2–Si4", "group": "SiH₃", "length_ang": 2.36, "bond_order": 0.89, "charge": 0.26, "angle_from_the_leaving_atom": 118}, {"atoms": "Si2–O6", "group": "O(O)", "length_ang": 1.815, "bond_order": 0.51, "charge": -0.55, "hydrogen_bonds_accepted": 1, "angle_from_the_leaving_atom": 86}]}, {"point": "saddle 3", "what": "Between the two ends of its descents, H5–O6 forms, Si2–H5 breaks, O6–O7 breaks, H12 moves from N1 to O10 and H22 moves from O10 to O7.", "unstable_mode_per_cm": "634i", "that_mode_mostly_changes": ["H5–O6", "O6–O7"], "free_energy_at_25_C_kJ_per_mol": {"ωB97M-V": 73.5, "PBE0-D3(BJ)": 53.1, "r²SCAN-D4": 15.1, "LC-ωPBE-D3(BJ)": 94.7, "CCSD(T)": 60.3, "ωB97M-V in C-PCM": 74.1}, "energy_without_thermal_terms_by_ωB97M-V_kJ_per_mol": 1.6, "centre": "Si2", "centre's_charge": 1.27, "centre's_neighbours": [{"atoms": "Si2–H5", "group": "H, which leaves", "length_ang": 1.612, "bond_order": 0.52, "charge": -0.19}, {"atoms": "Si2–N1", "group": "NH₃", "length_ang": 1.978, "bond_order": 0.41, "charge": -0.77, "hydrogen_bonds_accepted": 0, "angle_from_the_leaving_atom": 156}, {"atoms": "Si2–O3", "group": "O", "length_ang": 1.606, "bond_order": 0.91, "charge": -1.09, "hydrogen_bonds_accepted": 2, "angle_from_the_leaving_atom": 102}, {"atoms": "Si2–Si4", "group": "SiH₃", "length_ang": 2.364, "bond_order": 0.87, "charge": 0.26, "angle_from_the_leaving_atom": 91}, {"atoms": "Si2–O6", "group": "O(O)", "length_ang": 1.704, "bond_order": 0.66, "charge": -0.59, "hydrogen_bonds_accepted": 0, "angle_from_the_leaving_atom": 63}], "other_changing_bonds": [{"atoms": "H5–O6", "length_ang": 1.745, "bond_order": 0.2}, {"atoms": "O6–O7", "length_ang": 1.709, "bond_order": 0.71}]}, "the products' complex"]}, "other_minima": [{"point": "intermediate 3", "what": "an adduct", "molecules": "Si₂H₉NO₃ + OH⁻ + 2 H₂O", "free_energy_at_25_C_kJ_per_mol": {"ωB97M-V": 7.0, "PBE0-D3(BJ)": 4.3, "r²SCAN-D4": -7.1, "LC-ωPBE-D3(BJ)": 11.7, "CCSD(T)": 11.0, "ωB97M-V in C-PCM": 3.3}, "energy_without_thermal_terms_by_ωB97M-V_kJ_per_mol": -73.9, "centre": "Si2", "centre's_charge": 1.19, "centre's_neighbours": [{"atoms": "Si2–H5", "group": "H, which leaves", "length_ang": 1.488, "bond_order": 0.84, "charge": -0.23}, {"atoms": "Si2–N1", "group": "NH₃", "length_ang": 2.11, "bond_order": 0.35, "charge": -0.78, "hydrogen_bonds_accepted": 0, "angle_from_the_leaving_atom": 84}, {"atoms": "Si2–O3", "group": "OH", "length_ang": 1.67, "bond_order": 0.73, "charge": -0.93, "hydrogen_bonds_accepted": 1, "angle_from_the_leaving_atom": 116}, {"atoms": "Si2–Si4", "group": "SiH₃", "length_ang": 2.366, "bond_order": 0.89, "charge": 0.3, "angle_from_the_leaving_atom": 121}, {"atoms": "Si2–O7", "group": "O(O)", "length_ang": 1.769, "bond_order": 0.57, "charge": -0.6, "hydrogen_bonds_accepted": 0, "angle_from_the_leaving_atom": 96}]}, {"point": "intermediate 4", "what": "an adduct", "molecules": "Si₂H₉NO₂ + HO₂⁻ + 2 H₂O", "free_energy_at_25_C_kJ_per_mol": {"ωB97M-V": 16.3, "PBE0-D3(BJ)": 16.4, "r²SCAN-D4": 8.9, "LC-ωPBE-D3(BJ)": 21.8, "CCSD(T)": 22.5, "ωB97M-V in C-PCM": 17.8}, "energy_without_thermal_terms_by_ωB97M-V_kJ_per_mol": -62.0, "centre": "Si2", "centre's_charge": 1.21, "centre's_neighbours": [{"atoms": "Si2–H5", "group": "H, which leaves", "length_ang": 1.483, "bond_order": 0.85, "charge": -0.21}, {"atoms": "Si2–N1", "group": "NH₃", "length_ang": 2.253, "bond_order": 0.3, "charge": -0.8, "hydrogen_bonds_accepted": 0, "angle_from_the_leaving_atom": 79}, {"atoms": "Si2–O3", "group": "OH", "length_ang": 1.726, "bond_order": 0.62, "charge": -0.95, "hydrogen_bonds_accepted": 0, "angle_from_the_leaving_atom": 93}, {"atoms": "Si2–Si4", "group": "SiH₃", "length_ang": 2.352, "bond_order": 0.91, "charge": 0.28, "angle_from_the_leaving_atom": 120}, {"atoms": "Si2–O9", "group": "OH", "length_ang": 1.676, "bond_order": 0.71, "charge": -0.91, "hydrogen_bonds_accepted": 1, "angle_from_the_leaving_atom": 120}]}, {"point": "intermediate 5", "what": "an adduct", "molecules": "Si₂H₁₀NO₄⁻ + 2 H₂O", "free_energy_at_25_C_kJ_per_mol": {"ωB97M-V": -0.8, "PBE0-D3(BJ)": 6.3, "r²SCAN-D4": -9.2, "LC-ωPBE-D3(BJ)": 10.5, "CCSD(T)": 4.6, "ωB97M-V in C-PCM": -3.2}, "energy_without_thermal_terms_by_ωB97M-V_kJ_per_mol": -82.4, "centre": "Si2", "centre's_charge": 1.24, "centre's_neighbours": [{"atoms": "Si2–H5", "group": "H, which leaves", "length_ang": 1.52, "bond_order": 0.77, "charge": -0.29}, {"atoms": "Si2–N1", "group": "NH₃", "length_ang": 2.065, "bond_order": 0.39, "charge": -0.75, "hydrogen_bonds_accepted": 0, "angle_from_the_leaving_atom": 86}, {"atoms": "Si2–O3", "group": "OH", "length_ang": 1.787, "bond_order": 0.52, "charge": -0.92, "hydrogen_bonds_accepted": 1, "angle_from_the_leaving_atom": 95}, {"atoms": "Si2–Si4", "group": "SiH₃", "length_ang": 2.443, "bond_order": 0.77, "charge": 0.18, "angle_from_the_leaving_atom": 93}, {"atoms": "Si2–O7", "group": "O(O)", "length_ang": 1.876, "bond_order": 0.44, "charge": -0.52, "hydrogen_bonds_accepted": 2, "angle_from_the_leaving_atom": 171}, {"atoms": "Si2–O9", "group": "OH", "length_ang": 1.763, "bond_order": 0.58, "charge": -0.96, "hydrogen_bonds_accepted": 0, "angle_from_the_leaving_atom": 93}], "imaginary_modes_counted_as_real_per_cm": ["27i"]}], "ways_into_side_wells": [{"from": "intermediate 1", "to": "intermediate 3", "point": "saddle 4", "what": "Between the two ends of its descents, H19 moves from O8 to N1.", "unstable_mode_per_cm": "893i", "that_mode_mostly_changes": ["O8–H19", "N1–H19"], "free_energy_at_25_C_kJ_per_mol": {"ωB97M-V": 41.4, "PBE0-D3(BJ)": 35.3, "r²SCAN-D4": 24.6, "LC-ωPBE-D3(BJ)": 44.9, "CCSD(T)": 48.2, "ωB97M-V in C-PCM": 41.8}, "energy_without_thermal_terms_by_ωB97M-V_kJ_per_mol": -29.7, "centre": "Si2", "centre's_charge": 1.19, "centre's_neighbours": [{"atoms": "Si2–H5", "group": "H, which leaves", "length_ang": 1.487, "bond_order": 0.86, "charge": -0.21}, {"atoms": "Si2–N1", "group": "NH₃", "length_ang": 1.832, "bond_order": 0.63, "charge": -0.87, "hydrogen_bonds_accepted": 0, "angle_from_the_leaving_atom": 112}, {"atoms": "Si2–O3", "group": "OH", "length_ang": 1.767, "bond_order": 0.57, "charge": -0.96, "hydrogen_bonds_accepted": 0, "angle_from_the_leaving_atom": 89}, {"atoms": "Si2–Si4", "group": "SiH₃", "length_ang": 2.377, "bond_order": 0.87, "charge": 0.27, "angle_from_the_leaving_atom": 131}, {"atoms": "Si2–O7", "group": "O(O)", "length_ang": 1.852, "bond_order": 0.48, "charge": -0.56, "hydrogen_bonds_accepted": 1, "angle_from_the_leaving_atom": 89}], "other_changing_bonds": [{"atoms": "N1–H19", "length_ang": 1.232, "bond_order": 0.5}, {"atoms": "O8–H19", "length_ang": 1.286, "bond_order": 0.37}]}, {"from": "the reactants' complex", "to": "an adduct", "point": "saddle 5", "what": "Between the two ends of its descents, Si2–O9 forms and H20 moves from O9 to O6.", "unstable_mode_per_cm": "639i", "that_mode_mostly_changes": ["O6–H20", "O9–H20"], "free_energy_at_25_C_kJ_per_mol": {"ωB97M-V": 50.0, "PBE0-D3(BJ)": 48.3, "r²SCAN-D4": 40.4, "LC-ωPBE-D3(BJ)": 53.3, "CCSD(T)": 57.0, "ωB97M-V in C-PCM": 48.8}, "energy_without_thermal_terms_by_ωB97M-V_kJ_per_mol": -22.0, "centre": "Si2", "centre's_charge": 1.16, "centre's_neighbours": [{"atoms": "Si2–H5", "group": "H, which leaves", "length_ang": 1.484, "bond_order": 0.86, "charge": -0.21}, {"atoms": "Si2–N1", "group": "NH₂", "length_ang": 1.758, "bond_order": 0.76, "charge": -1.0, "hydrogen_bonds_accepted": 1, "angle_from_the_leaving_atom": 114}, {"atoms": "Si2–O3", "group": "OH", "length_ang": 1.72, "bond_order": 0.65, "charge": -0.95, "hydrogen_bonds_accepted": 0, "angle_from_the_leaving_atom": 100}, {"atoms": "Si2–Si4", "group": "SiH₃", "length_ang": 2.343, "bond_order": 0.93, "charge": 0.32, "angle_from_the_leaving_atom": 118}, {"atoms": "Si2–O9", "group": "OH₂", "length_ang": 2.269, "bond_order": 0.23, "charge": -0.8, "hydrogen_bonds_accepted": 1, "angle_from_the_leaving_atom": 80}], "other_changing_bonds": [{"atoms": "O6–H20", "length_ang": 1.245, "bond_order": 0.4}, {"atoms": "O9–H20", "length_ang": 1.185, "bond_order": 0.46}]}, {"from": "an adduct", "to": "intermediate 4", "point": "saddle 6", "what": "Between the two ends of its descents, H17 moves from O7 to N1.", "unstable_mode_per_cm": "902i", "that_mode_mostly_changes": ["N1–H17", "O7–H17"], "free_energy_at_25_C_kJ_per_mol": {"ωB97M-V": 45.2, "PBE0-D3(BJ)": 39.0, "r²SCAN-D4": 30.8, "LC-ωPBE-D3(BJ)": 48.8, "CCSD(T)": 49.5, "ωB97M-V in C-PCM": 43.2}, "energy_without_thermal_terms_by_ωB97M-V_kJ_per_mol": -32.7, "centre": "Si2", "centre's_charge": 1.22, "centre's_neighbours": [{"atoms": "Si2–H5", "group": "H, which leaves", "length_ang": 1.553, "bond_order": 0.74, "charge": -0.3}, {"atoms": "Si2–N1", "group": "NH₂", "length_ang": 1.905, "bond_order": 0.51, "charge": -0.9, "hydrogen_bonds_accepted": 1, "angle_from_the_leaving_atom": 174}, {"atoms": "Si2–O3", "group": "OH", "length_ang": 1.719, "bond_order": 0.65, "charge": -0.89, "hydrogen_bonds_accepted": 1, "angle_from_the_leaving_atom": 90}, {"atoms": "Si2–Si4", "group": "SiH₃", "length_ang": 2.375, "bond_order": 0.88, "charge": 0.26, "angle_from_the_leaving_atom": 90}, {"atoms": "Si2–O10", "group": "OH", "length_ang": 1.723, "bond_order": 0.65, "charge": -0.89, "hydrogen_bonds_accepted": 1, "angle_from_the_leaving_atom": 88}], "other_changing_bonds": [{"atoms": "N1–H17", "length_ang": 1.32, "bond_order": 0.43}, {"atoms": "O7–H17", "length_ang": 1.202, "bond_order": 0.44}]}, {"from": "intermediate 4", "to": "intermediate 5", "point": "saddle 7", "what": "Between the two ends of its descents, Si2–O7 forms.", "unstable_mode_per_cm": "125i", "that_mode_mostly_changes": ["Si2–O7"], "free_energy_at_25_C_kJ_per_mol": {"ωB97M-V": 36.4, "PBE0-D3(BJ)": 42.0, "r²SCAN-D4": 28.8, "LC-ωPBE-D3(BJ)": 44.8, "CCSD(T)": 45.7, "ωB97M-V in C-PCM": 34.8}, "energy_without_thermal_terms_by_ωB97M-V_kJ_per_mol": -53.0, "centre": "Si2", "centre's_charge": 1.2, "centre's_neighbours": [{"atoms": "Si2–H5", "group": "H, which leaves", "length_ang": 1.499, "bond_order": 0.82, "charge": -0.25}, {"atoms": "Si2–N1", "group": "NH₃", "length_ang": 2.047, "bond_order": 0.4, "charge": -0.76, "hydrogen_bonds_accepted": 0, "angle_from_the_leaving_atom": 89}, {"atoms": "Si2–O3", "group": "OH", "length_ang": 1.74, "bond_order": 0.61, "charge": -0.9, "hydrogen_bonds_accepted": 1, "angle_from_the_leaving_atom": 104}, {"atoms": "Si2–Si4", "group": "SiH₃", "length_ang": 2.381, "bond_order": 0.87, "charge": 0.26, "angle_from_the_leaving_atom": 103}, {"atoms": "Si2–O7", "group": "O(O)", "length_ang": 2.559, "bond_order": 0.13, "charge": -0.57, "hydrogen_bonds_accepted": 2, "angle_from_the_leaving_atom": 172}, {"atoms": "Si2–O9", "group": "OH", "length_ang": 1.747, "bond_order": 0.61, "charge": -0.96, "hydrogen_bonds_accepted": 0, "angle_from_the_leaving_atom": 96}]}], "net_reaction": {"about": "That bond's reaction with the neutral reagent, between separate molecules in the continuum with no explicit water, each at 1 mol/L but for water, which is pure. The path's own products may differ from these, as by taking up water. Against eight measured equilibria, ωB97M-V's net reactions are 28 kJ/mol (109%) too favourable for the four in which HF replaces a borate's OH, and 6 (47%) off on average for the rest.", "smiles": "N[SiH](O)[SiH3] + OO >> N[Si](O)(O)[SiH3] + O", "free_energy_at_25_C_kJ_per_mol": {"ωB97M-V": -443.8, "PBE0-D3(BJ)": -437.2, "r²SCAN-D4": -442.2, "LC-ωPBE-D3(BJ)": -443.6, "CCSD(T)": -455.3, "ωB97M-V in C-PCM": -441.4}, "energy_without_thermal_terms_by_ωB97M-V_kJ_per_mol": -461.9}, "other_saddles_or_held_points": {"about": "These are the structures' own B3LYP-D4 energies, with no thermal terms, above the reactants' complex. None is on the paths above.", "list": [{"between": ["intermediate 3", "a side reaction's product"], "is_a_saddle": true, "energy_kJ_per_mol": 5.8, "changing_bonds_ang": ["N–Si 2.16", "O–H 1.19", "O–H 1.23"]}, {"between": ["the products' complex", "intermediate 5"], "is_a_saddle": true, "energy_kJ_per_mol": 48.1, "changing_bonds_ang": ["Si–H 1.60", "H–O 1.74", "O–O 1.74"]}, {"between": ["intermediate 5", "intermediate 3"], "is_a_saddle": true, "energy_kJ_per_mol": 54.5, "changing_bonds_ang": ["Si–O 2.52"]}]}, "starts_in_the_search": 8463, "doubts": ["Some of these results are doubtful; see the notes after them."], "series": ["Si(SiH₃)(OH)R–H, in which what changes is the group R on the centre", "Si(SiH₃)(NH₂)(OH)–H with each etchant"], "structures_ang": {"the separate cluster": ["N -0.739 -1.439 0.769", "Si -0.156 -0.535 -0.562", "O -1.309 0.124 -1.582", "Si 1.218 1.164 0.304", "H -1.067 -0.982 1.619", "H -1.198 -2.340 0.639", "H 0.556 -1.468 -1.465", "H -1.874 0.830 -1.233", "H 2.437 0.593 0.938", "H 0.485 1.947 1.337", "H 1.648 2.105 -0.766"], "the reactants' complex": ["N 0.153 -0.398 1.857", "Si -0.744 0.597 0.711", "O -0.218 0.365 -0.790", "Si -0.579 2.883 1.291", "H -2.161 0.162 0.920", "O 1.626 -1.369 -1.361", "O 0.893 -2.604 -1.535", "O 0.232 -3.036 1.018", "O 0.619 2.414 -2.245", "O -1.546 -1.320 -2.417", "H -0.254 -0.433 2.795", "H 1.140 -0.150 1.963", "H 0.900 -0.690 -1.136", "H -1.038 3.135 2.690", "H -1.390 3.770 0.408", "H 0.832 3.361 1.210", "H 0.668 -2.854 -0.592", "H 0.208 -2.088 1.352", "H 0.927 -3.470 1.536", "H 1.452 2.694 -1.840", "H 0.311 1.642 -1.683", "H -0.857 -2.005 -2.322", "H -1.175 -0.607 -1.832"], "saddle 1": ["N -1.949 0.286 -0.327", "Si -0.895 -0.970 -0.837", "O -0.281 -2.064 0.291", "Si 0.633 -0.487 -2.550", "H -1.923 -1.878 -1.463", "O 0.631 0.447 0.220", "O 1.768 -0.325 0.703", "O 1.508 2.837 -0.528", "O -0.401 1.055 2.592", "O -1.406 -1.551 2.882", "H -1.642 1.192 0.013", "H -2.918 0.294 -0.637", "H 0.581 -1.757 0.641", "H 2.055 -0.666 -2.124", "H 0.500 0.930 -2.998", "H 0.474 -1.324 -3.779", "H 2.349 -0.383 -0.078", "H 1.187 1.924 -0.267", "H 1.582 2.803 -1.493", "H 0.355 1.261 3.160", "H -0.005 0.860 1.689", "H -1.122 -1.863 1.998", "H -1.082 -0.621 2.892"], "intermediate 1": ["N 0.024 0.684 0.943", "Si -0.566 -0.552 -0.178", "O -0.076 -1.918 0.871", "Si -2.851 -1.154 -0.137", "H 0.327 -1.101 -1.243", "O -0.823 0.739 -1.516", "O -1.670 1.860 -1.127", "O 2.703 0.933 0.377", "O 2.679 -1.847 1.119", "O 1.625 1.883 -2.107", "H -0.381 1.612 0.825", "H -0.007 0.436 1.932", "H -0.476 -1.932 1.754", "H -3.363 -1.330 1.257", "H -3.064 -2.472 -0.810", "H -3.793 -0.205 -0.808", "H -2.541 1.599 -1.476", "H 1.729 0.896 0.639", "H 3.110 1.569 0.983", "H 2.850 -0.910 0.890", "H 1.695 -1.921 1.057", "H 2.136 1.633 -1.311", "H 0.733 1.496 -1.933"], "saddle 2": ["N 1.429 0.616 0.738", "Si -0.198 0.034 1.049", "O -0.997 1.164 0.024", "Si -1.138 0.635 3.129", "H 0.329 -1.369 1.670", "O -0.745 -1.402 0.300", "O -1.828 -1.168 -0.991", "O 0.110 -0.958 -2.947", "O 0.126 1.844 -2.442", "O 2.427 -0.868 -1.418", "H 1.522 1.604 0.496", "H 2.129 0.383 1.443", "H -1.752 0.738 -0.420", "H -0.227 0.302 4.266", "H -2.403 -0.119 3.388", "H -1.484 2.082 3.281", "H -2.346 -1.981 -0.870", "H -0.607 -1.107 -2.286", "H 0.944 -1.026 -2.426", "H 0.146 0.922 -2.779", "H -0.217 1.721 -1.528", "H 2.081 -0.332 -0.646", "H 2.698 -1.713 -1.031"], "the products' complex": ["N 0.775 1.548 0.030", "Si -0.278 0.331 -0.677", "O 0.355 -1.116 -0.444", "Si -0.668 0.724 -2.970", "H -1.818 0.615 1.003", "O -1.767 0.603 0.015", "O -1.795 0.602 2.781", "O 1.326 -1.874 1.850", "O 0.924 0.730 2.734", "O 0.551 -2.844 -2.409", "H 0.446 2.514 -0.025", "H 0.921 1.106 1.810", "H 1.117 -0.224 2.574", "H -1.156 2.109 -3.240", "H -1.677 -0.202 -3.563", "H 0.581 0.556 -3.769", "H 1.746 1.527 -0.289", "H 0.932 -1.603 0.953", "H 0.696 -2.509 2.222", "H 0.483 -2.166 -1.664", "H -0.810 0.681 2.885", "H 1.275 -2.525 -2.967", "H -2.157 1.418 3.159"], "held point 1": ["N 2.920 -0.625 -1.558", "Si 1.328 -0.335 -0.567", "O 0.929 1.182 -0.773", "Si -0.152 -1.963 -1.415", "H 1.841 -0.709 0.780", "O -1.688 0.257 0.810", "O -1.679 1.365 -0.152", "O 1.298 2.681 1.476", "O -3.666 -1.251 0.097", "O -0.700 1.334 2.909", "H 2.785 -0.489 -2.569", "H 3.661 0.031 -1.276", "H -2.896 -0.645 0.382", "H -0.718 -2.792 -0.321", "H 0.563 -2.879 -2.350", "H -1.258 -1.319 -2.167", "H 3.304 -1.572 -1.437", "H 1.213 2.175 0.627", "H 0.607 2.274 2.047", "H -1.382 1.908 3.285", "H -4.447 -0.886 0.536", "H -1.136 0.894 2.082", "H -0.726 1.362 -0.447"], "intermediate 2": ["N 1.851 -1.656 -0.542", "Si 0.264 -0.464 0.445", "O 0.518 0.707 -0.636", "Si -1.166 -2.247 -0.143", "H 1.155 -0.650 1.632", "O -0.870 0.354 1.602", "O -2.097 0.806 0.961", "O 0.065 2.718 2.638", "O -0.748 2.906 -0.193", "O 0.390 0.099 -3.173", "H 1.670 -1.846 -1.532", "H 2.704 -1.091 -0.508", "H -0.408 3.185 0.677", "H -2.554 -2.172 0.396", "H -0.610 -3.554 0.322", "H -1.292 -2.373 -1.627", "H 2.067 -2.550 -0.092", "H -0.219 1.820 2.331", "H 1.025 2.648 2.748", "H 0.435 0.321 -2.185", "H -0.191 2.076 -0.410", "H -0.191 -0.675 -3.222", "H -1.797 1.638 0.510"], "saddle 3": ["N 0.574 1.203 0.031", "Si -0.851 -0.083 -0.445", "O 0.132 -1.343 -0.600", "Si -1.474 1.022 -2.440", "H -2.295 -0.792 -0.342", "O -1.758 0.235 0.962", "O -1.105 1.317 2.112", "O 1.181 -2.341 1.565", "O 2.363 -0.964 -1.937", "O 1.120 -0.007 3.077", "H 0.242 2.157 0.202", "H 1.071 0.911 0.881", "H 2.142 -1.088 -2.871", "H -2.609 1.965 -2.208", "H -1.958 0.022 -3.436", "H -0.399 1.812 -3.115", "H 1.271 1.244 -0.719", "H 0.749 -1.982 0.719", "H 0.569 -3.015 1.895", "H 1.126 -0.859 2.581", "H 1.496 -1.118 -1.444", "H 0.276 0.432 2.814", "H -1.862 1.272 2.718"], "intermediate 3": ["N -0.071 -0.197 -2.532", "Si -0.865 0.526 -0.716", "O 0.605 0.066 -0.071", "Si -1.116 2.621 -1.785", "H -1.872 -0.554 -0.893", "O -1.799 0.246 1.796", "O -1.599 1.233 0.730", "O 1.525 -2.555 -0.017", "O 0.642 0.036 2.517", "O 1.740 -2.303 2.776", "H 0.791 0.273 -2.827", "H -0.730 -0.139 -3.315", "H 0.684 0.142 0.944", "H -2.193 2.547 -2.815", "H 0.133 2.992 -2.513", "H -1.453 3.753 -0.879", "H 0.162 -1.189 -2.420", "H 1.624 -2.598 0.961", "H 1.121 -2.848 3.285", "H -0.851 0.178 2.194", "H 1.019 0.789 2.994", "H 1.317 -1.376 2.743", "H 1.188 -1.641 -0.158"], "intermediate 4": ["N -0.591 -0.234 1.384", "Si 1.291 0.563 0.436", "O 2.831 0.956 -0.237", "Si 0.960 2.393 1.875", "H 1.774 -0.732 0.973", "O 0.147 -1.614 -2.723", "O -1.200 -1.995 -2.273", "O -0.794 -2.966 0.093", "O 0.430 0.596 -1.001", "O -2.230 0.182 -1.362", "H -0.751 -1.172 0.985", "H -0.468 -0.361 2.392", "H 2.871 1.790 -0.730", "H 1.860 3.546 1.579", "H -0.440 2.903 1.820", "H 1.212 2.003 3.294", "H -1.449 0.307 1.251", "H 0.117 -3.293 0.107", "H -0.938 -2.615 -0.855", "H 0.374 -0.858 -2.133", "H -0.559 0.576 -0.990", "H -1.883 -0.687 -1.783", "H -2.565 0.713 -2.100"], "intermediate 5": ["N 0.557 -1.973 -0.666", "Si 0.605 0.065 -0.996", "O 2.340 -0.119 -0.610", "Si -1.835 0.093 -1.116", "H 0.752 -0.281 -2.469", "O 1.413 0.217 1.746", "O 0.241 0.259 0.834", "O -0.502 2.799 1.407", "O 0.741 1.796 -1.304", "O -1.157 -1.584 2.253", "H 1.498 -2.370 -0.743", "H -0.022 -2.449 -1.362", "H 2.816 0.675 -0.894", "H -2.279 0.344 -2.531", "H -2.552 1.154 -0.332", "H -2.567 -1.169 -0.742", "H 0.193 -2.234 0.255", "H 0.206 3.123 1.983", "H -0.288 1.842 1.261", "H 2.117 0.069 1.056", "H 0.447 2.348 -0.563", "H -2.010 -1.727 1.817", "H -0.714 -0.879 1.718"], "saddle 4": ["N 0.972 0.240 -1.070", "Si 1.166 0.707 0.691", "O 2.882 0.301 0.805", "Si 0.551 -0.956 2.274", "H 1.514 2.143 0.862", "O -0.994 2.447 0.223", "O -0.624 1.163 0.825", "O -0.533 1.863 -2.266", "O -2.503 -0.482 -0.154", "O -0.719 -2.306 -1.178", "H 0.497 -0.672 -1.153", "H 1.876 0.137 -1.539", "H 3.101 -0.640 0.728", "H 1.373 -2.191 2.087", "H -0.872 -1.396 2.299", "H 0.860 -0.472 3.653", "H -2.904 0.003 -0.891", "H -0.905 2.264 -0.775", "H 0.258 1.015 -1.708", "H -1.246 1.347 -2.671", "H -1.822 0.141 0.225", "H -1.414 -1.715 -0.795", "H -0.517 -2.940 -0.474"], "saddle 5": ["N 1.156 -0.197 0.758", "Si 0.825 -1.396 -0.484", "O 2.317 -2.254 -0.492", "Si 0.779 -0.728 -2.729", "H -0.089 -2.484 -0.058", "O -1.832 0.036 1.809", "O -0.854 -0.715 2.594", "O -1.143 2.580 2.073", "O -1.145 -0.273 -0.499", "O -0.827 2.466 -0.748", "H 0.799 0.744 0.593", "H 2.140 -0.131 1.020", "H 2.496 -2.795 0.291", "H -0.464 -1.195 -3.407", "H 0.810 0.756 -2.847", "H 1.925 -1.250 -3.530", "H -0.011 -0.569 2.071", "H -1.401 1.608 2.026", "H -0.273 2.589 2.499", "H -1.521 -0.159 0.619", "H -1.824 -0.769 -0.979", "H -0.905 2.646 0.214", "H -0.959 1.490 -0.795"], "saddle 6": ["N 1.137 0.081 0.705", "Si -0.743 -0.196 0.842", "O -0.524 -1.512 -0.243", "Si -0.790 -0.677 3.167", "H -2.282 -0.398 0.779", "O 1.502 0.894 -2.475", "O 1.974 1.468 -1.222", "O 1.469 -1.856 -2.117", "O -1.144 1.628 -2.383", "O -1.014 1.439 0.371", "H 1.485 0.626 1.499", "H 1.645 -0.806 0.746", "H 0.546 1.159 -2.503", "H -1.309 -2.064 3.381", "H 0.477 -0.591 3.961", "H -1.770 0.216 3.863", "H 1.561 0.753 -0.349", "H 0.765 -1.840 -1.430", "H 1.567 -0.899 -2.325", "H -1.718 0.936 -2.745", "H -1.243 1.554 -1.403", "H -1.368 -1.917 -0.489", "H -0.224 2.003 0.371"], "saddle 7": ["N 0.538 -1.927 -0.726", "Si 0.567 0.064 -1.202", "O 2.133 -0.017 -0.447", "Si -1.811 0.095 -1.090", "H 0.843 -0.299 -2.630", "O 1.232 0.178 2.041", "O -0.009 0.347 1.276", "O -0.177 2.923 1.098", "O 0.644 1.795 -1.428", "O -0.988 -1.951 2.017", "H 1.475 -2.339 -0.765", "H -0.048 -2.454 -1.379", "H 2.583 0.834 -0.553", "H -2.384 0.354 -2.452", "H -2.366 1.184 -0.232", "H -2.486 -1.161 -0.629", "H 0.163 -2.101 0.216", "H 0.584 3.279 1.578", "H -0.137 1.915 1.242", "H 1.852 0.032 1.287", "H 0.378 2.312 -0.642", "H -1.890 -2.040 1.678", "H -0.696 -1.021 1.743"]}, "notes_on_the_results": {"doubts": ["The structures' own method gives a barrier 38 kJ/mol lower, so ωB97M-V's own saddle may lie elsewhere."]}, "run_times": ["search by a learned potential (OrbMol-v2) plus a model of solvation, 6 runs (11 to 23 atoms): 42 to 1,036 s each on 16 vCPUs (AMD EPYC, Intel Xeon).", "convergence of saddles, with the descents to their ends, by B3LYP-D4 in C-PCM water, in PySCF, 11 runs (23 atoms): 239 to 537 s each on 8 vCPUs (AMD EPYC, Intel Xeon).", "relaxation of the lowest candidates by B3LYP-D4 in C-PCM water, in PySCF, 8 runs (23 atoms): 49 to 801 s each on 8 vCPUs (AMD EPYC, Intel Xeon).", "vibrations by B3LYP-D4 in C-PCM water, in PySCF, 15 runs (23 atoms): 386 to 686 s each on 16 vCPUs (AMD EPYC, Intel Xeon).", "def2-TZVPD single points in PySCF, in four functionals in SMD water, and in ωB97M-V also in C-PCM and a vacuum, 23 runs (3 to 23 atoms): 18 to 731 s each on 4 vCPUs (AMD EPYC, Intel Xeon).", "relaxation of the lowest candidates by B3LYP-D4 in C-PCM water, in PySCF, 7 runs (3 to 12 atoms): 17 to 139 s each on 4 vCPUs (AMD EPYC).", "vibrations by B3LYP-D4 in C-PCM water, in PySCF, 7 runs (3 to 12 atoms): 7 to 170 s each on 4 vCPUs (AMD EPYC).", "search by a learned potential (OrbMol-v2) plus a model of solvation, with no result as it stopped with an error: 42 s on 16 vCPUs (Intel Xeon).", "search by a learned potential (OrbMol-v2) plus a model of solvation, 2 runs (3 to 4 atoms): 10 to 60 s each on 4 vCPUs (AMD EPYC)."]}